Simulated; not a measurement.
{"formula": "GaP", "crystal": "GaP", "space_group": "F-43m", "property": "how much a point defect lowers the lattice thermal conductivity", "of": {"defect": "Mo on Ga's site", "site": "4a (0, 0, 0)", "charge": 1, "unpaired_electrons": 2, "guest's_distance_from_that_site_in_r²SCAN_Å": 0.0, "masses_amu": {"Mo": 96.0, "Ga": 69.7}, "1e20_per_cm3_as_percent_of_the_atoms": 0.2}, "series": ["Defects on Ga's site in GaP, at a charge of +1, as scatterers of heat", "Mo on Ga's site in GaP, at each charge, as a scatterer of heat", "Mo on Ga's site in different crystals, at a charge of +1, as a scatterer of heat"], "method": {"programs": "VASP 6.6.1 for the forces, phono3py 4.13 for three-phonon scattering and the Boltzmann equation, FourPhonon 1.3 for four-phonon scattering, and our own scripts for the sum over the three lowest branches, isotope scattering (by Tamura's formula), relaxations, force constants and T-matrix", "steps": ["The defect's spin and starting structure were taken from a separate search of ours in VASP, among several structures. By that search's energies in r²SCAN, set against HSE06's band edges, this is its stable charge for Fermi levels from 0 to 0.95 eV above the valence-band top, in a gap of 2.26 eV.", "It was relaxed in r²SCAN in supercells of 64 and 216 sites, and from r²SCAN's structure in HSE06 and in PBEsol in 64, each at that method's own lattice constants, in a uniform background charge, with its spin held. Since one k-point can distort a defect in the small supercell, r²SCAN relaxed it there with 4 symmetric ones, and the force that one alone then leaves was taken out of the other two methods' relaxations. Its distances and stretching constants are given for the large supercell in r²SCAN, and for the small one in the other two. ", "In each of those, force constants were calculated for the guest and its first neighbours, and for any far-moved or spin-bearing atoms and their neighbours, by moves of ±0.02 Å, with symmetry used for equivalent atoms. In r²SCAN's small supercell that was done for the nearest 17 atoms, out to about the second neighbours, and every method takes the outer ones' part from there. HSE06 and PBEsol take the change from the small supercell to the large one from r²SCAN. Further out, to about 11 Å, the change in the force constants comes from the defect's strain and the pure crystal's third-order constants.", "Each phonon's rate of scattering is the T-matrix's, which holds to all orders for one defect in an endless crystal (after Mingo and others, 2010). It's averaged over the defect's orientations, multiplied by the concentration, and added to the phonon's other rates. A rate that is given for a frequency is a weighted mean over the phonons within about 12% of it, each scaled to it as the fourth power (or within about 20% and as the square, for the pure crystal's). So near a sharp resonance it can be far from the rate at that very frequency. Mass and bonds interfere, so their separate parts don't add up to the whole. A resonance here is a frequency at which one scattering channel's phase shift rises through an odd multiple of π/2, where that channel scatters as strongly as it can. It may be sharp or very broad, and is counted only if the shift goes on by at least 0.1π before it falls back. The shifts are found with the crystal's spectrum smoothed over about 0.2% of its highest frequency, so a resonance that needs a sharper feature of that spectrum, such as a flat band's edge, isn't counted. In 200 tests on coarser grids of frequencies and wavevectors, 96% gave the same result within 3%. In the others the lowest resonance moved by up to 60%, or was found on only one grid.", "The pure crystal was relaxed in each method, at 0 K and with no thermal expansion. HSE06's was relaxed in r²SCAN with the hybrid's change in the forces and stress added, as found in a supercell of 64 atoms.", "Its harmonic force constants come from moving each atom by ±0.02 Å, in r²SCAN in a supercell of 216 atoms. HSE06's and PBEsol's are those, plus the method's own difference from r²SCAN in 64 atoms. Each supercell has one k-point, away from Γ, and a cutoff of 420 eV. The host's Ga has its d shell in the PAW core. The dipoles' long-range part has VASP's Born charges in PBEsol, and the electronic permittivity in r²SCAN from our DFT code. It's multiplied by 1.02 in HSE06 and 0.89 in PBEsol, as fitted to their distant force constants.", "Its third- and fourth-order constants were fitted to the forces in small, randomly shaken supercells, in r²SCAN and in PBEsol. HSE06 has no fit of its own. It takes r²SCAN's, with the third order multiplied by 1.01, the ratio of the two methods' cubic forces in one shaken supercell.", "The conductivity is the lattice's alone, with three-phonon, four-phonon and natural isotope scattering, and is a mean over directions unless one is named. Relaxation times were summed over a mesh of 29,791 wavevectors, except in the three lowest branches, which our own script summed over 6,000 distinct ones that crowd towards Γ. There the three- and four-phonon rates are interpolated, with the three-phonon ones near Γ calculated on meshes two and four times as fine. For longer waves than were calculated, both are taken to fall as the square of the frequency. What the full solution of the Boltzmann equation adds to the relaxation times' result was taken from a mesh of 9,261 wavevectors, and the tunnelling between branches was added."], "known_error": "This method missed our pass mark against measurements at 300 K. For 11 impurities that give few free carriers, r²SCAN's added thermal resistivity is typically off by a factor of 1.6, either way, where the mark was 1.5. The worst three are off by 2.5 to 3, and the conductivity itself typically by 22%. Of 21 pairs of their samples that differ clearly, 15 are in the right order. A twelfth impurity gave no result. It's much worse for dopants that give free carriers. For five in Si, 3C-SiC and GaN, the measured added resistivity is typically four times r²SCAN's, and can be far more, probably because the carriers' own scattering is left out. So these values aren't those of a crystal with that many free carriers. The change in the force constants is cut off beyond the nearest atoms, in every method alike. Against r²SCAN's own forces for a frozen sound wave, on ten dopants, that put the bonds' part of the scattering off by about 10% in the middle of the acoustic band, and by a typical factor of 1.5 (2.7 at worst) at the lowest frequencies tested, either way. Against published calculations of 12 defects, r²SCAN's added resistivity is within 40% for nine. For three shallow dopants it's about two to four times smaller than theirs, which we haven't explained."}, "results": {"r²SCAN": {"mean_conductivity_at_300_K_without_free_carriers_W_per_m_K": {"pure": 103, "1e17 per cm³": 103, "1e18 per cm³": 102, "1e19 per cm³": 95.4, "1e20 per cm³": 64.4, "1e21 per cm³": 27.3}, "defects_per_cm3_that_lower_it_by": {"a tenth": 1.5e+19, "half": 2e+20}, "with_1e20_defects_per_cm3": {"fall_at_300_K_percent": 37, "added_thermal_resistivity_at_300_K_m_K_per_kW": 5.8, "conductivity_at_300_K_with_part_of_the_scattering_W_per_m_K": {"the change of mass alone": 81.0, "the change of the bonds alone": 69.3}, "other_conductivities_W_per_m_K": {"at 200 K": {"pure": 173, "with_defects": 93.7}, "at 400 K": {"pure": 71.1, "with_defects": 49.2}, "at 600 K": {"pure": 42.1, "with_defects": 33.0}, "with boundaries that limit free paths to 20 nm, at 300 K": {"pure": 8.03, "with_defects": 6.84}, "with boundaries that limit free paths to 100 nm, at 300 K": {"pure": 22.3, "with_defects": 16.5}, "with boundaries that limit free paths to 1000 nm, at 300 K": {"pure": 58.9, "with_defects": 37.8}}, "below_which_half_of_the_heat_is_carried_by_relaxation_times_at_300_K": {"frequency_THz": {"pure": 2.1}, "free_path_nm": {"pure": 770}}, "mean_scattering_rates_of_phonons_at_300_K_per_ns": {"0.5 THz": {"by_the_defects": 0.007, "by_their_mass_alone": 0.0013, "by_their_bonds_alone": 0.0058, "in_the_pure_crystal": 0.77}, "1 THz": {"by_the_defects": 0.12, "by_their_mass_alone": 0.025, "by_their_bonds_alone": 0.11, "in_the_pure_crystal": 5.0}, "1.5 THz": {"by_the_defects": 0.77, "by_their_mass_alone": 0.18, "by_their_bonds_alone": 0.68, "in_the_pure_crystal": 3.6}, "2 THz": {"by_the_defects": 3.3, "by_their_mass_alone": 1.0, "by_their_bonds_alone": 2.9, "in_the_pure_crystal": 3.9}, "3 THz": {"by_the_defects": 33, "by_their_mass_alone": 14, "by_their_bonds_alone": 21, "in_the_pure_crystal": 28}, "4 THz": {"by_the_defects": 31, "by_their_mass_alone": 7.7, "by_their_bonds_alone": 25, "in_the_pure_crystal": 160}}}, "lowest_resonance": "none up to 4.2 THz, below which over 90% of the pure crystal's heat is carried", "the_guest's_neighbours": [{"to": "4 P", "distance_Å": 2.37, "stretching_constant_eV_per_Å2": 9.5}], "Ga's_neighbours_in_the_pure_crystal": [{"to": "4 P", "distance_Å": 2.37, "stretching_constant_eV_per_Å2": 6.4}], "principal_stiffnesses_against_moving_that_atom_alone_eV_per_Å2": {"Mo": [16.7, 16.7, 16.7], "Ga in the pure crystal": [10.9, 10.9, 10.9]}}, "HSE06": {"mean_conductivity_at_300_K_without_free_carriers_W_per_m_K": {"pure": 113, "1e17 per cm³": 113, "1e18 per cm³": 112, "1e19 per cm³": 103, "1e20 per cm³": 66.5, "1e21 per cm³": 27.9}, "defects_per_cm3_that_lower_it_by": {"a tenth": 1.2e+19, "half": 1.6e+20}, "with_1e20_defects_per_cm3": {"fall_at_300_K_percent": 41, "added_thermal_resistivity_at_300_K_m_K_per_kW": 6.2, "conductivity_at_300_K_with_part_of_the_scattering_W_per_m_K": {"the change of mass alone": 87.8, "the change of the bonds alone": 73.2}, "other_conductivities_W_per_m_K": {"at 200 K": {"pure": 189, "with_defects": 96.4}, "at 400 K": {"pure": 78.3, "with_defects": 51.3}, "at 600 K": {"pure": 46.7, "with_defects": 35.0}, "with boundaries that limit free paths to 20 nm, at 300 K": {"pure": 8.41, "with_defects": 7.0}, "with boundaries that limit free paths to 100 nm, at 300 K": {"pure": 23.6, "with_defects": 16.7}, "with boundaries that limit free paths to 1000 nm, at 300 K": {"pure": 63.2, "with_defects": 38.2}}, "below_which_half_of_the_heat_is_carried_by_relaxation_times_at_300_K": {"frequency_THz": {"pure": 2.1}, "free_path_nm": {"pure": 840}}, "mean_scattering_rates_of_phonons_at_300_K_per_ns": {"0.5 THz": {"by_the_defects": 0.0073, "by_their_mass_alone": 0.0013, "by_their_bonds_alone": 0.0061, "in_the_pure_crystal": 0.75}, "1 THz": {"by_the_defects": 0.13, "by_their_mass_alone": 0.024, "by_their_bonds_alone": 0.11, "in_the_pure_crystal": 4.4}, "1.5 THz": {"by_the_defects": 0.81, "by_their_mass_alone": 0.17, "by_their_bonds_alone": 0.71, "in_the_pure_crystal": 3.4}, "2 THz": {"by_the_defects": 3.5, "by_their_mass_alone": 0.98, "by_their_bonds_alone": 2.9, "in_the_pure_crystal": 3.5}, "3 THz": {"by_the_defects": 41, "by_their_mass_alone": 14, "by_their_bonds_alone": 23, "in_the_pure_crystal": 24}, "4 THz": {"by_the_defects": 32, "by_their_mass_alone": 7.7, "by_their_bonds_alone": 26, "in_the_pure_crystal": 120}}}, "lowest_resonance": "none up to 4.2 THz, below which over 90% of the pure crystal's heat is carried", "the_guest's_neighbours": [{"to": "4 P", "distance_Å": 2.37, "stretching_constant_eV_per_Å2": 9.5}], "Ga's_neighbours_in_the_pure_crystal": [{"to": "4 P", "distance_Å": 2.37, "stretching_constant_eV_per_Å2": 6.7}], "principal_stiffnesses_against_moving_that_atom_alone_eV_per_Å2": {"Mo": [16.3, 16.3, 16.3], "Ga in the pure crystal": [11.3, 11.3, 11.3]}}, "PBEsol": {"mean_conductivity_at_300_K_without_free_carriers_W_per_m_K": {"pure": 98.3, "1e17 per cm³": 98.2, "1e18 per cm³": 97.3, "1e19 per cm³": 89.2, "1e20 per cm³": 56.9, "1e21 per cm³": 24.6}, "defects_per_cm3_that_lower_it_by": {"a tenth": 1.1e+19, "half": 1.6e+20}, "with_1e20_defects_per_cm3": {"fall_at_300_K_percent": 42, "added_thermal_resistivity_at_300_K_m_K_per_kW": 7.4, "conductivity_at_300_K_with_part_of_the_scattering_W_per_m_K": {"the change of mass alone": 76.9, "the change of the bonds alone": 60.2}, "other_conductivities_W_per_m_K": {"at 200 K": {"pure": 168, "with_defects": 83.1}, "at 400 K": {"pure": 66.4, "with_defects": 43.4}, "at 600 K": {"pure": 38.3, "with_defects": 29.1}, "with boundaries that limit free paths to 20 nm, at 300 K": {"pure": 8.13, "with_defects": 6.7}, "with boundaries that limit free paths to 100 nm, at 300 K": {"pure": 22.0, "with_defects": 15.3}, "with boundaries that limit free paths to 1000 nm, at 300 K": {"pure": 56.3, "with_defects": 33.2}}, "below_which_half_of_the_heat_is_carried_by_relaxation_times_at_300_K": {"frequency_THz": {"pure": 2.0}, "free_path_nm": {"pure": 760}}, "mean_scattering_rates_of_phonons_at_300_K_per_ns": {"0.5 THz": {"by_the_defects": 0.01, "by_their_mass_alone": 0.0016, "by_their_bonds_alone": 0.0089, "in_the_pure_crystal": 0.88}, "1 THz": {"by_the_defects": 0.2, "by_their_mass_alone": 0.032, "by_their_bonds_alone": 0.18, "in_the_pure_crystal": 3.4}, "1.5 THz": {"by_the_defects": 1.4, "by_their_mass_alone": 0.24, "by_their_bonds_alone": 1.3, "in_the_pure_crystal": 3.5}, "2 THz": {"by_the_defects": 7.7, "by_their_mass_alone": 1.8, "by_their_bonds_alone": 6.7, "in_the_pure_crystal": 5.6}, "3 THz": {"by_the_defects": 39, "by_their_mass_alone": 11, "by_their_bonds_alone": 33, "in_the_pure_crystal": 32}, "4 THz": {"by_the_defects": 39, "by_their_mass_alone": 7.8, "by_their_bonds_alone": 34, "in_the_pure_crystal": 110}}}, "lowest_resonance": "none up to 4 THz, below which over 90% of the pure crystal's heat is carried", "the_guest's_neighbours": [{"to": "4 P", "distance_Å": 2.34, "stretching_constant_eV_per_Å2": 9.9}], "Ga's_neighbours_in_the_pure_crystal": [{"to": "4 P", "distance_Å": 2.37, "stretching_constant_eV_per_Å2": 6.5}], "principal_stiffnesses_against_moving_that_atom_alone_eV_per_Å2": {"Mo": [17.1, 17.1, 17.1], "Ga in the pure crystal": [10.6, 10.6, 10.6]}}}, "agreement": "At 300 K, 1e20 of these defects per cm³ lower the mean conductivity by 37% in r²SCAN, 41% in HSE06 and 42% in PBEsol. So the methods roughly agree on the added resistivity, whose largest value is 1.28 times the smallest. Beside that of the Ga that it replaces, the guest's mean stiffness is 52% higher in r²SCAN, 45% higher in HSE06 and 61% higher in PBEsol. In every method the change of the bonds alone scatters more than that of mass. None of them has a resonance in the range that was searched.", "structure": {"host": {"cell_in_Å": {"r²SCAN": {"a": 5.467}, "HSE06": {"a": 5.463}, "PBEsol": {"a": 5.474}}, "sites_in_r²SCAN": [["Ga", "4a", 0.0, 0.0, 0.0], ["P", "4c", 0.25, 0.25, 0.25]], "starting_structure": "a measured one from the Crystallography Open Database"}, "the_guest's_place_in_r²SCAN_as_fractions_of_the_cell": [0.0, 0.0, 0.0], "nearby_atoms_in_r²SCAN_in_Å_from_the_guest_with_x_along_a_and_y_in_the_plane_of_a_and_b": [["Mo", 0.0, 0.0, 0.0], ["P", 1.37, 1.37, 1.37], ["P", -1.37, -1.37, 1.37], ["P", -1.37, 1.37, -1.37], ["P", 1.37, -1.37, -1.37], ["Ga", 2.75, 2.75, -0.02], ["Ga", -2.75, -2.75, -0.02], ["Ga", -2.75, -0.02, -2.75], ["Ga", 0.02, 2.75, -2.75], ["Ga", 2.75, -0.02, 2.75], ["Ga", 0.02, -2.75, 2.75], ["Ga", 2.75, -2.75, 0.02], ["Ga", -0.02, -2.75, -2.75], ["Ga", 2.75, 0.02, -2.75], ["Ga", -2.75, 2.75, 0.02], ["Ga", -2.75, 0.02, 2.75], ["Ga", -0.02, 2.75, 2.75]]}, "notes": {"on all the methods": ["These values are for this defect alone, spread at random, with no clusters or precipitates. The higher concentrations may be far more than the crystal can dissolve.", "A charged defect comes with free carriers or with other defects that balance its charge, and their own scattering is left out, as is any heat that carriers conduct. For a shallow dopant, the free carriers can scatter more than the dopant does.", "The charge's pull on the ions is included only within the supercell. In 16 tests in r²SCAN, carrying it on to 11 Å by Coulomb's law typically raised the added resistivity by about 10% (from −4 to +21%), so it's probably a little low here, unless other charges screen that pull. The rates at the lowest frequencies typically rose by half, and at most nearly threefold, while some others fell. In 56 more tests it moved the lowest resonance by over 10% in about a tenth, and at most by a factor of two.", "Scattering by the defect's spin, or by its hopping between equivalent distortions, is left out.", "Spin–orbit coupling is left out.", "In r²SCAN, the added resistivity at 1e20 per cm³ changes by under 0.1% without the finest mesh of wavevectors, by relaxation times, and by 14% if the second neighbours' own force constants come from the strain alone.", "In the small supercell, one k-point leaves a force of up to 0.13 eV/Å in r²SCAN on the structure that was relaxed with several. So the defect feels its periodic images strongly there, and the other methods' differences from r²SCAN are less sure.", "The pure crystal's own force constants and scattering rates were calculated once beforehand, in 113 core-hours, which the runs below leave out.", "VASP prints its BRMIX warning once in a charged cell's first, rough run, since that starts from neutral atoms' density. That one is harmless."], "on r²SCAN": ["Left free, it lost some of the symmetry of r²SCAN's structure in the small supercell, but gained under 1 meV by that. The single k-point lacks that symmetry too and is the likely cause, so it was relaxed again with the symmetry held, and that is the structure used."]}, "run_times": ["r²SCAN relaxation in VASP, 3 runs (64 to 216 atoms): 332 to 1,711 s each on 32 vCPUs (AMD EPYC).", "r²SCAN relaxation in VASP (64 atoms): 97 s on 16 vCPUs (AMD EPYC).", "r²SCAN force constants in VASP (64 atoms): 1,174 s on 16 vCPUs (Intel Xeon).", "the change in the force constants, and the supercell's stability, 4 runs: 1 to 2 s each on 4 vCPUs (AMD EPYC).", "r²SCAN force constants in VASP, 2 runs (216 atoms): 2,029 to 3,322 s each on 32 vCPUs (AMD EPYC, Intel Xeon).", "the change in the force constants, matched between the supercells, 3 runs: 1 to 2 s each on 4 vCPUs (Intel Xeon).", "the T-matrix, and the Boltzmann equation in phono3py, 3 runs: 263 to 329 s each on 16 vCPUs (AMD EPYC, Intel Xeon).", "the scattering's phase shifts, for any resonances, 3 runs: 85 to 106 s each on 16 vCPUs (AMD EPYC, Intel Xeon).", "HSE06 relaxation in VASP (64 atoms): 826 s on 16 vCPUs (Intel Xeon).", "HSE06 single point, with the orbitals' phases, in VASP (64 atoms): 406 s on 16 vCPUs (AMD EPYC).", "HSE06 force constants in VASP, 2 runs (64 atoms): 1,280 to 1,404 s each on 16 vCPUs (AMD EPYC).", "PBEsol relaxation in VASP (64 atoms): 96 s on 16 vCPUs (Intel Xeon).", "PBEsol force constants in VASP (64 atoms): 258 s on 16 vCPUs (Intel Xeon)."]}